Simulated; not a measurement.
{"formula": "Bi2SbAs", "space_group": "R-3m", "property": "Bader charges", "method": {"name": "r²SCAN+rVV10, with Bader's analysis of the density", "program": "our DFT code", "known_error": "In our tests on over 100 crystals, our DFT code's and VASP's mean charges of an element differed by 0.01 e in the median, and by about 0.3 e at most, in perchlorates, where our DFT code's match a calculation with all the electrons."}, "notes": ["A Bader charge is not an oxidation state: in a salt it's usually smaller, and in an alloy it also counts how the atoms share the space.", "Our own script averages the atoms' charges, and gives any maximum of the density on a bond between two like atoms of a non-metal or metalloid to those atoms.", "Electrons between the atoms, as in an electride, count as an atom's unless the density has a maximum there.", "The values leave out spin–orbit coupling."], "caution": "The crystal's structure or ground state is in some doubt; see the notes after the results.", "structure": {"cell": {"a": 4.344, "c": 21.266}, "sites": [["Bi", "6c", 0, 0, 0.2447], ["Sb", "3a", 0, 0, 0], ["As", "3b", 0, 0, 0.5]], "relaxed_in": "r²SCAN+rVV10", "starting_structure": "a calculated one from the Alexandria database"}, "values": {"mean_charges_e": {"Bi": 0.5, "Sb": -0.37, "As": -0.63}, "mean_basin_volumes_Å3": {"Bi": 28.1, "Sb": 32.5, "As": 27.2}}, "ground_state": {"method": "r²SCAN+rVV10", "program": "our DFT code", "energy_above_hull_meV_per_atom": 67, "magnetic_order": "none"}, "notes_on_the_results": {"notes": ["The remaining notes are on the crystal's structure and ground state.", "The ground state's bands, in r²SCAN+rVV10, touch or overlap only slightly, and that functional can close a real gap."]}, "run_times": {"this_property": ["Our DFT code, r²SCAN+rVV10 single point with Bader charges (4 atoms, 2,048 k-points): 34 s on 4 vCPUs (Intel Xeon)."]}}